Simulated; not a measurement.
{"formula": "ScCu2Ga", "space_group": "Fm-3m", "property": "vacancy", "of": {"defect": "Sc vacancy", "charge": 0}, "method": {"name": "r²SCAN supercell, relaxed in a fixed cell", "program": "dft", "known_error": "In 25 pure metals the vacancy's energy was 0.3 eV from the measured one on average and up to 1.1 eV off; no alloy or metallic compound was checked, and of magnetic compounds only two oxides, whose O vacancies were 0.3 and 0.9 eV too high."}, "notes": ["It is in a supercell of 64 atoms that repeats every 10.6 Å.", "In the compound the chemical potential of Sc is at most its element's, and wherever it is lower, the vacancy costs less by as much."], "caution": "Some of these results are doubtful; see the notes after them.", "structure": {"cell": {"a": 6.132}, "sites": [["Sc", "4a", 0, 0, 0], ["Cu", "8c", 0.25, 0.25, 0.25], ["Ga", "4b", 0.5, 0.5, 0.5]], "relaxed_in": "r²SCAN", "starting_structure": "a measured one from the Crystallography Open Database"}, "values": {"formation_energy_with_its_atom_put_in_its_element_eV": 0.58, "the_same_with_no_atom_moved_eV": 3.19, "element_as": "hcp Sc (space group P6_3/mmc, ferromagnetic in r²SCAN, unlike the real metal; the moments lower that metal by about 40 meV per Sc atom)", "change_of_net_moment_muB": 0.0}, "ground_state": {"method": "r²SCAN", "program": "dft", "energy_above_hull_meV_per_atom": 21, "magnetic_order": "none"}, "notes_on_the_results": {"notes": ["The energy with no atom moved is rough, since it adds the gain by relaxing as found on the relaxation's coarser k-points.", "Relaxing moves the nearest atoms: 8 Cu by 0.13 to 1.01 Å inwards; 6 Ga by 0.15 Å outwards. The distances that shorten by 0.4 Å or more, to under 3.6 Å, are 12 Cu–Cu from 3.07 to 2.51 Å and 6 Cu–Cu from 4.34 to 2.69 Å.", "The final run's finer k-points raised the vacancy's energy by 0.14 eV, which is included. One Ga lies 6.9 Å away, about as far as the supercell reaches, yet its bond to one Sc, which is 4.3 Å from the defect, goes from 3.07 to 3.21 Å. So the distortion may be that of the defect and its copies together, and a lone one's may differ. A learned potential (PET-OMat) gave DFT its first guess. It also pushed the atoms around this vacancy to look for other minima, and the lowest that it reached in that way led DFT to the form that counts. Such a search can miss a still lower one. Also relaxed: the same site from its first guess, 0.70 eV higher (its largest move is Cu's 0.50 Å and its shortest new contact is Cu–Cu at 2.49 Å). That comparison is only on the relaxation's coarser k-points."]}, "run_times": {"this_property": ["The learned potential PET-OMat, relaxations of a supercell with a vacancy (63 atoms, 1 defect position): 39 s on 16 vCPUs (AMD EPYC).", "r²SCAN relaxation in a fixed cell, 4 runs (3×3×3 k-mesh): from 17 s to 34 s (both of those: 63 atoms, 4 steps) on 16 vCPUs (AMD EPYC), summing to 99 s.", "r²SCAN single point, 8 runs (63 atoms): from 14 s (3×3×3 k-mesh) to 66 s (6×6×6 k-mesh) on 16 vCPUs, summing to 4.3 min.", "r²SCAN single point, 2 runs (4 atoms): 3 s (432 k-points) and 7 s (3,456 k-points) on 4 vCPUs.", "Together these used 1.8 vCPU-hours.", "Its runs, timed or not, include those on the perfect crystal, but not any shared ones behind its element's energy."]}}